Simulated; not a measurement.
{"formula": "Cs2KTl3Br6", "space_group": "C2/m", "property": "relaxed structure and formation energy", "method": {"name": "r²SCAN+rVV10", "program": "our DFT code"}, "notes": ["A learned potential took the relaxation's first steps, and DFT finished it. No distortion of lower symmetry was looked for, except any that an order of spins or orbitals brings, so the crystal may be unstable against one.", "The values with spin–orbit coupling rest on a further run, with no atom moved. All the others leave it out. In our tests on six compounds, our DFT code and VASP differed by 0.01 eV per atom on average in the coupling's effect on the formation energy.", "The hull is built from a list of measured and predicted phases of these elements, in the same method. Most of those were relaxed by a learned potential and then loosely by DFT, which in a few left the potential's cell as it was.", "Without spin–orbit coupling, which lowers free atoms of Tl, Pb, Bi and Po, the cohesive energy is too high.", "A label such as Tl1 counts that element's sites, in the structure's order.", "The formation energy is relative to bcc Cs, bcc K, hcp Tl and solid Br₂.", "Our list of phases has no other structure of this formula, so none was compared.", "Without spin–orbit coupling, the gap in r²SCAN+rVV10 of a halide of Tl or Pb is typically about 10% too narrow.", "With spin–orbit coupling a gap in r²SCAN+rVV10 is usually too narrow, so it needn't be nearer the real one than the gap without."], "caution": "Some of these results are doubtful; see the notes after them.", "values": {"formation_energy_eV_per_atom": -1.457, "energy_above_hull_meV_per_atom": 36, "cohesive_energy_eV_per_atom": 2.99, "band_gap_eV": 3.61, "gap_is_direct": false, "least_direct_gap_eV": 3.72, "density_g_per_cm3": 5.12, "volume_Å3_per_atom": 37.75, "magnetic_order": "none", "formation_energy_with_spin_orbit_eV_per_atom": -1.415, "band_gap_with_spin_orbit_eV": 3.34, "least_direct_gap_with_spin_orbit_eV": 3.43, "dimensions_of_bonding": 3, "is_polar": false, "nearest_neighbours_Å": {"Tl–Br": 3.09, "K–Br": 3.18, "Cs–Br": 3.53}, "neighbours": {"Cs": "7 Br at 3.53 to 3.71 Å and 2 Tl at 4.00 Å", "K": "6 Br (2 at 3.18 and 4 at 3.38 Å) [KBr₆ octahedron, angles 83 to 97°]", "Tl1": "6 Br (2 at 3.24 and 4 at 3.42 Å) [TlBr₆ octahedron, angles 85 to 95°]", "Tl2": "5 Br (1 at 3.09, 2 at 3.29 and 2 at 3.30 Å) and 2 Cs at 4.00 Å [TlBr₅ square pyramid]", "Br1": "1 K at 3.18 Å, 2 Tl at 3.29 Å and 3 Cs (2 at 3.54 and 1 at 3.69 Å)", "Br2": "3 Tl (1 at 3.24 and 2 at 3.30 Å) and 3 Cs (2 at 3.53 and 1 at 3.71 Å)", "Br3": "3 Tl (1 at 3.09 and 2 at 3.42 Å), 2 K at 3.38 Å and 1 Cs at 3.67 Å"}, "lowest_mixture_of_other_formulas": [{"formula": "TlBr", "space_group": "Pm-3m", "share_of_atoms": 0.5, "formation_energy_eV_per_atom": -0.954, "structure_is_from": "the Materials Project"}, {"formula": "CsBr", "space_group": "Pm-3m", "share_of_atoms": 0.333, "formation_energy_eV_per_atom": -2.06, "structure_is_from": "the Materials Project"}, {"formula": "KBr", "space_group": "Fm-3m", "share_of_atoms": 0.167, "formation_energy_eV_per_atom": -1.979, "structure_is_from": "the Materials Project"}], "energy_above_that_mixture_meV_per_atom": 36}, "structure": {"cell": {"a": 19.703, "b": 5.06, "c": 9.088, "beta": 89.87}, "sites": [["Cs", "4i", 0.3169, 0, 0.7528], ["K", "2a", 0, 0, 0], ["Tl", "2c", 0, 0, 0.5], ["Tl", "4i", 0.34, 0, 0.2528], ["Br", "4i", 0.1613, 0, -0.0207], ["Br", "4i", 0.1641, 0, 0.5148], ["Br", "4i", 0.497, 0, 0.2466]], "relaxed_in": "r²SCAN+rVV10", "before_relaxation": {"source": "a calculated one from the Alexandria database", "space_group": "C2/m", "cell": {"a": 21.425, "b": 4.924, "c": 9.825, "beta": 102.42}, "sites": [["Cs", "4i", 0.3338, 0, 0.6748], ["K", "2a", 0, 0, 0], ["Tl", "2c", 0, 0, 0.5], ["Tl", "4i", 0.3374, 0, 0.1687], ["Br", "4i", 0.1603, 0, 0.0582], ["Br", "4i", 0.1605, 0, 0.5903], ["Br", "4i", 0.4941, 0, 0.2426]]}}, "notes_on_the_results": {"notes": ["The crystal's relaxation moved far from the starting structure.", "Through its 6 Br, Tl1 shares edges with 6 Tl. Through its 5 Br, Tl2 shares edges with 4 Tl. That count leaves out Cs and K.", "No moments survive from a start with parallel spins.", "The band gap is indirect, from the zone-boundary point k = (0.5, 0.5, 0.5) to the zone-boundary point k = (0, 0, 0.5). The least direct gap lies at the zone-boundary point k = (1, 0, 0.5). Here k is in the reciprocal axes of the conventional cell."], "on_the_method": {"known_error": "On compounds with a large volume per atom in our tests, it missed measured formation enthalpies by 0.06 eV per atom and volumes by 1.7% on average. Its competing phases and elements may have used any of our builds. Put on one zero, their energies agreed within 0.13 meV per atom in nine of ten, but about one magnetic run in fifty ended in another state."}}, "run_times": {"relaxation_and_ground_state": ["The learned potential PET-MAD, first guess at the structure, which DFT may not use (12 atoms): 14 s on 4 vCPUs (AMD EPYC).", "Our DFT code, r²SCAN+rVV10 single point, 2 runs (12 atoms): 11 s (16 k-points) and 24 s (25 k-points, spin-polarised) on 4 vCPUs (Intel Xeon).", "Our DFT code, r²SCAN+rVV10 relaxation, 3 runs (12 atoms): from 9 s (24 k-points, 2 steps) to 26 s (25 k-points, 16 steps) on 16 vCPUs (Intel Xeon), summing to 49 s.", "Our DFT code, r²SCAN+rVV10 single point with band energies (12 atoms, 24 k-points, bands at 42 k-points): 10 s on 16 vCPUs (Intel Xeon).", "Our DFT code, r²SCAN+rVV10 single point with band energies (12 atoms, 24 k-points, bands at 17 k-points): 12 s on 4 vCPUs (Intel Xeon).", "Our DFT code, r²SCAN+rVV10+SOC single point with band energies, 2 runs (12 atoms, 16 k-points): 16 s (bands at 9 k-points) and 30 s (with a search for the band edges over many further k-points) on 16 vCPUs (Intel Xeon).", "Together these used 32 vCPU-minutes."]}}